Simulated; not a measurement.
{"formula": "Ba2ZnWO6", "space_group": "Fm-3m", "property": "the gap, split-off energies, and Rashba and valley splittings of an insulator", "method": {"name": "a study of the band edges with spin–orbit coupling, starting from the crystal as relaxed in r²SCAN", "program": "dft", "settings": {"functional": "r2SCAN"}, "run_in": "r²SCAN with spin–orbit coupling", "as_run": ["The DFT code calculated the crystal again in r²SCAN with spin–orbit coupling, self-consistently and with no atom moved."], "in_general": "The DFT code finds the band edges self-consistently with spin–orbit coupling, on the ground state's structure. A Rashba or other linear coefficient is half the slope at which the spins' branches part, from where time reversal joins them. In r²SCAN, split-off energies lie typically 5% under the measurements in Carrier and Wei (arXiv:cond-mat/0403409). One giant Rashba splitting matches Sakano's photoemission (arXiv:1205.3005). The gaps are too narrow. The DFT code gives the levels and spins. Our own scripts take their differences and slopes, and take the crystal field out of a split-off energy by Hopfield's model."}, "notes": ["The DFT code calculated the crystal again in r²SCAN with spin–orbit coupling, self-consistently and with no atom moved.", "The crystal has an inversion, which with time reversal keeps every level twofold, so no band's spins are split."], "structure": {"cell": {"a": 8.126}, "sites": [["Ba", "8c", 0.25, 0.25, 0.25], ["Zn", "4a", 0, 0, 0], ["W", "4b", 0.5, 0.5, 0.5], ["O", "24e", 0.2627, 0, 0]], "relaxed_in": "r²SCAN", "starting_structure": "a calculated one from the Materials Project"}, "values": {"band_gap_with_spin–orbit_coupling_in_r²SCAN_in_eV": 3.35, "split-off_energy_of_the_valence_edge_in_r²SCAN_in_eV": null, "spin_splitting_at_the_valence_edge_in_r²SCAN_in_meV": 0, "linear_coefficient_of_the_valence_edge's_spin_splitting_in_r²SCAN_in_eV_Å": 0, "share_of_Rashba's_pattern_in_the_valence_edge's_spins_in_r²SCAN_in_%": 0, "share_of_the_valence_edge's_spins_on_one_axis_in_r²SCAN_in_%": null, "overall_share_of_the_valence_edge's_spins_on_one_axis_in_r²SCAN_in_%": null, "split-off_energy_of_the_conduction_edge_in_r²SCAN_in_eV": null, "spin_splitting_at_the_conduction_edge_in_r²SCAN_in_meV": 0, "linear_coefficient_of_the_conduction_edge's_spin_splitting_in_r²SCAN_in_eV_Å": 0, "share_of_Rashba's_pattern_in_the_conduction_edge's_spins_in_r²SCAN_in_%": 0, "share_of_the_conduction_edge's_spins_on_one_axis_in_r²SCAN_in_%": null, "overall_share_of_the_conduction_edge's_spins_on_one_axis_in_r²SCAN_in_%": null, "valley_splitting_of_the_valence_edge_in_r²SCAN_in_meV": 0}, "notes_on_the_results": {"notes": ["Band gap with the coupling: 3.35 eV, indirect, from L to X, against 3.43 eV without it.", "Without the coupling, neither edge is a threefold level that lies clear of the other bands, so no split-off energy is given."]}, "run_times": {"this_calculation": ["r²SCAN+SOC single point with band energies (10 atoms, 4×4×4 k-mesh, with a search for the band edges over many further k-points): 15 s on 16 vCPUs (AMD EPYC)."]}}